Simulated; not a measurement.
{"formula": "LaGa2Al4", "space_group": "Cmmm", "property": "orbital make-up of the electronic states", "method": {"name": "r²SCAN, with Löwdin's projections of the states", "program": "our DFT code", "known_error": "In our tests on 61 crystals, our DFT code and VASP agreed within 0.05 eV on a centre and 1 point on a share nine times in ten, but another choice of orbitals often changes a share by 10 to 60% of itself, and typically moves a centre by 0.1 eV, or by 0.3 for an early metal's d and 0.7 for a metal's p."}, "notes": ["Our DFT code projects the states on free atoms' orbitals, made orthogonal by Löwdin's method, and our own script averages over energy, so counts and shares are approximate.", "A shell's centre is the mean energy of the middle 80% of its filled states, over all its element's atoms, and its marks are the means around their 10% and 90% points. Its count includes its share of the bonds, so a formally empty shell has one too.", "Energies are from the Fermi level, and states are counted down to −12 eV, or −17 for La 5d, Ga 4s, Ga 4p and Al 3p. A shell may have gaps between its marks, so its centre is a mean and needn't be a level. Weight in a distant band can pull a mark far out, and the centre too.", "Densities of states are of both spins, and are converged to about 5%, except beside narrow peaks and in dips. Those at the Fermi level are averaged over about 0.1 eV, so beside a steep edge they take in its tail.", "The rest of the states lies in shells that aren't named, such as most elements' outer s, or in no orbital, as between the atoms. Most metals' empty p shells aren't projected on, so their neighbours' counts and shares take in part of that weight.", "The d shell of La is wide enough to take in part of the neighbours' states, so its weight in the filled states and at the Fermi level can be too high.", "The f shell of La is empty in the free atom, so its count is mixed in from other states, and its weight in the filled states and at the Fermi level depends much on the projection."], "structure": {"cell": {"a": 4.235, "b": 15.039, "c": 4.217}, "sites": [["La", "2a", 0, 0, 0], ["Ga", "4j", 0, 0.4161, 0.5], ["Al", "4i", 0, 0.3098, 0], ["Al", "4j", 0, 0.1862, 0.5]], "relaxed_in": "r²SCAN", "starting_structure": "a calculated one from the Alexandria database"}, "values": {"filled_shells": {"La 5d": {"electrons_per_atom": 2.2, "centre_eV": -2.65, "lower_mark_eV": -7.1, "upper_mark_eV": -0.3}, "La 4f": {"electrons_per_atom": 0.2, "centre_eV": -1.5, "lower_mark_eV": -4.5, "upper_mark_eV": -0.2}, "Ga 4s": {"electrons_per_atom": 1.0, "centre_eV": -6.84, "lower_mark_eV": -9.6, "upper_mark_eV": -2.0}, "Ga 4p": {"electrons_per_atom": 2.2, "centre_eV": -3.36, "lower_mark_eV": -7.4, "upper_mark_eV": -0.7}, "Al 3p": {"electrons_per_atom": 2.0, "centre_eV": -4.28, "lower_mark_eV": -8.9, "upper_mark_eV": -1.0}}, "states_at_the_fermi_level_per_eV_per_atom": 0.49, "mean_states_per_eV_per_atom_in_ranges_from_the_fermi_level": {"−1.5 to 0 eV": 0.35, "−0.3 to 0 eV": 0.49, "0 to 0.3 eV": 0.5, "0 to 1.5 eV": 0.55}, "shares_at_the_fermi_level_percent": {"Al 3p": 29, "Ga 4p": 23, "La 5d": 20, "La 4f": 4, "Ga 4s": 2, "the rest": 21}, "states_at_the_fermi_level_per_eV_per_atom_of_its_element": {"La 5d": 0.7, "La 4f": 0.14, "Ga 4s": 0.042, "Ga 4p": 0.39, "Al 3p": 0.25}}, "ground_state": {"method": "r²SCAN", "program": "our DFT code", "energy_above_hull_meV_per_atom": 75, "magnetic_order": "none"}, "notes_on_the_results": {"notes": ["Within 1.5 eV of the Fermi level the density of states, per eV and atom and averaged over about 0.1 eV, is highest (0.67) at +1.25 eV. Within 1.5 eV of the Fermi level it is lowest (0.29) at −0.80 eV."]}, "run_times": {"this_property": ["Our DFT code, r²SCAN single point with density of states (7 atoms, 9×9×9 k-mesh, 16×16×16 k-mesh for the density of states): 24 s on 16 vCPUs (AMD EPYC)."]}}